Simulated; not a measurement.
{"formula": "Nb2Pd8Ga", "space_group": "Immm", "property": "orbital make-up of the electronic states", "method": {"name": "r²SCAN, with Löwdin's projections of the states", "program": "our DFT code", "known_error": "In our tests on 61 crystals, our DFT code and VASP agreed within 0.05 eV on a centre and 1 point on a share nine times in ten, but another choice of orbitals often changes a share by 10 to 60% of itself, and typically moves a centre by 0.1 eV, or by 0.3 for an early metal's d and 0.7 for a metal's p."}, "notes": ["Our DFT code projects the states on free atoms' orbitals, made orthogonal by Löwdin's method, and our own script averages over energy, so counts and shares are approximate.", "A shell's centre is the mean energy of the middle 80% of its filled states, over all its element's atoms, and its marks are the means around their 10% and 90% points. Its count includes its share of the bonds, so a formally empty shell has one too.", "Energies are from the Fermi level, and states are counted down to −12 eV, or −17 for Nb 4d, Ga 4s and Ga 4p. A shell may have gaps between its marks, so its centre is a mean and needn't be a level. Weight in a distant band can pull a mark far out, and the centre too.", "Densities of states are of both spins, and are converged to about 5%, except beside narrow peaks and in dips. Those at the Fermi level are averaged over about 0.1 eV, so beside a steep edge they take in its tail.", "The rest of the states lies in shells that aren't named, such as most elements' outer s, or in no orbital, as between the atoms. Most metals' empty p shells aren't projected on, so their neighbours' counts and shares take in part of that weight."], "structure": {"cell": {"a": 4.528, "b": 5.677, "c": 13.367}, "sites": [["Nb", "4i", 0, 0, 0.1895], ["Pd", "4g", 0, 0.2425, 0], ["Pd", "4j", 0.5, 0, 0.3171], ["Pd", "8l", 0, 0.2641, 0.3612], ["Ga", "2c", 0.5, 0.5, 0]], "relaxed_in": "r²SCAN", "starting_structure": "a calculated one from the Alexandria database"}, "values": {"filled_shells": {"Nb 4d": {"electrons_per_atom": 4.0, "centre_eV": -3.07, "lower_mark_eV": -5.5, "upper_mark_eV": -0.5}, "Pd 4d": {"electrons_per_atom": 9.2, "centre_eV": -3.45, "lower_mark_eV": -5.3, "upper_mark_eV": -1.6}, "Ga 4s": {"electrons_per_atom": 1.1, "centre_eV": -7.4, "lower_mark_eV": -8.7, "upper_mark_eV": -2.2}, "Ga 4p": {"electrons_per_atom": 2.3, "centre_eV": -3.62, "lower_mark_eV": -5.9, "upper_mark_eV": -0.8}}, "states_at_the_fermi_level_per_eV_per_atom": 0.42, "mean_states_per_eV_per_atom_in_ranges_from_the_fermi_level": {"−1.5 to 0 eV": 0.65, "−0.3 to 0 eV": 0.38, "0 to 0.3 eV": 0.46, "0 to 1.5 eV": 0.69}, "shares_at_the_fermi_level_percent": {"Nb 4d": 43, "Pd 4d": 32, "Ga 4p": 4, "Ga 4s": 1, "the rest": 20}, "states_at_the_fermi_level_per_eV_per_atom_of_its_element": {"Nb 4d": 1.0, "Pd 4d": 0.19, "Ga 4s": 0.029, "Ga 4p": 0.17}}, "ground_state": {"method": "r²SCAN", "program": "our DFT code", "energy_above_hull_meV_per_atom": 85, "magnetic_order": "none"}, "notes_on_the_results": {"notes": ["Within 1.5 eV of the Fermi level the density of states, per eV and atom and averaged over about 0.1 eV, is highest (1.26) at −1.30 eV. Within 1.5 eV of the Fermi level it is lowest (0.28) at −0.40 eV."]}, "run_times": {"this_property": ["Our DFT code, r²SCAN single point with density of states (11 atoms, 8×8×8 k-mesh, 15×15×15 k-mesh for the density of states): 74 s on 16 vCPUs (Intel Xeon)."]}}